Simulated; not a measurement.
{"formula": "RbNaTiS3", "space_group": "Cmcm", "property": "band gap", "method": {"name": "HSE06, without phonons or spin–orbit coupling, but for the values that name the coupling", "program": "dft", "known_error": "In our tests on 150 semiconductors to which it gave 1 to 4 eV, HSE06 missed the measured gap by 0.3 eV on average, and was up to about 1 eV too narrow in ionic ones."}, "notes": ["HSE06's band edges were sought on its k-mesh, at points where the ground state's bands lie at or near their edges, and where its own levels pointed to a narrower gap. So a place that symmetry doesn't fix is usually taken from those bands, and is only rough.", "Coordinates of k are in the reciprocal axes of the conventional cell."], "caution": "The crystal's structure or ground state is in some doubt; see the notes after the results.", "values": {"band_gap_eV": 2.27, "gap_type": "indirect", "valence_top_at": "near k = (0.6, 0, 0)", "conduction_bottom_at": "Γ", "least_direct_gap_eV": 2.37, "least_direct_gap_at": "Γ", "band_gap_with_spin_orbit_eV": 2.27}, "structure": {"cell": {"a": 7.096, "b": 12.939, "c": 6.684}, "sites": [["Rb", "4c", 0, 0.2519, 0.25], ["Na", "4c", 0, 0.5708, 0.25], ["Ti", "4c", 0, 0.9469, 0.25], ["S", "4c", 0, 0.7772, 0.25], ["S", "8e", 0.2238, 0, 0]], "relaxed_in": "r²SCAN+rVV10", "starting_structure": "a calculated one from the Alexandria database"}, "ground_state": {"method": "r²SCAN+rVV10", "program": "dft", "energy_above_hull_meV_per_atom": 18, "band_gap_eV": 1.53, "magnetic_order": "none"}, "notes_on_the_results": {"notes": ["Spin–orbit coupling doesn't change the gap in r²SCAN on this structure, and so is taken not to change HSE06's.", "The remaining notes are on the crystal's structure and ground state.", "Another structure of this formula, one built by analogy with a form of RbNaTiO₃, in space group C2/c, lies 15 meV per atom below the crystal."]}, "run_times": {"this_property": ["HSE06 single point with band energies (12 atoms, 36 k-points, bands at 5 k-points): 18 s on 16 vCPUs (Intel Xeon).", "r²SCAN single point, 2 runs (12 atoms): 9 s (36 k-points) and 18 s (128 k-points) on 4 vCPUs (Intel Xeon).", "r²SCAN single point with band energies (12 atoms, 36 k-points, bands at 58 k-points): 8 s on 16 vCPUs (Intel Xeon).", "r²SCAN single point with band energies (12 atoms, 36 k-points, bands at 17 k-points): 10 s on 4 vCPUs (Intel Xeon).", "r²SCAN+SOC single point with band energies (12 atoms, 36 k-points, with a search for the band edges over many further k-points): 14 s on 16 vCPUs (Intel Xeon).", "Together these used 13 vCPU-minutes.", "Of these, the runs added for a study of the band edges with spin–orbit coupling (methods run: r²SCAN, r²SCAN+SOC) used 8.3 vCPU-minutes.", "A calculation may also rest on runs that weren't added for it."]}}